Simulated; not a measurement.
{"formula": "Cu2ZnSiS4", "space_group": "Pc", "property": "core-level binding energy in X-ray photoemission", "of": {"line": "Cu 2p3/2"}, "method": {"name": "HSE06 without the valence electrons' spin–orbit coupling, with a core electron taken out of one atom in a supercell of 32 atoms, and the valence electrons relaxed (ΔSCF)", "program": "dft", "known_error": "In our tests without moments, this calculation in HSE06 put 15 measured lines of elements past Ti too low by 0.4 to 2.8 eV, so only differences between one element's crystals should be set against measurements."}, "notes": ["The hole leaves the supercell charged. The DFT code adds 0.37 eV for its periodic images, with the electrons' permittivity of 6.6 to 6.9 that it gives in r²SCAN.", "Counted from the valence band's top, an energy tells as much of that top as of the atom's charge, and a spectrum that is counted from the Fermi level would lie higher.", "The sites of Cu are numbered as the structure lists them, and a value without a site is the mean over its atoms.", "The energies are the calculation's own, with no measured line to set their scale. In the supercell, the DFT code's search for a lower state of the electrons was off. Satellites, vibrations and surfaces are left out.", "The remaining notes are on the crystal's structure and ground state.", "r²SCAN puts Cu's and Ag's filled d levels too high, so such a compound's gap is typically 0.6 to 1.1 eV too narrow, and can close."], "structure": {"cell": {"a": 6.112, "b": 6.368, "c": 9.575, "beta": 129.64}, "sites": [["Cu", "2a", 0, 0.1542, 0], ["Cu", "2a", 0.2458, 0.329, 0.7508], ["Zn", "2a", 0.747, 0.3254, 0.2467], ["Si", "2a", 0.5033, 0.1732, 0.499], ["S", "2a", 0.1566, 0.175, 0.5034], ["S", "2a", 0.3762, 0.3297, 0.2586], ["S", "2a", 0.6209, 0.1424, 0.9947], ["S", "2a", 0.8625, 0.3263, 0.7397]], "relaxed_in": "r²SCAN", "starting_structure": "a calculated one from the Materials Project"}, "values": {"binding_energy_from_the_valence_band_top_eV": 929.39, "binding_energy_from_the_valence_band_top_by_site_eV": {"Cu1": 929.38, "Cu2": 929.39}, "counted_from": "the valence band's top"}, "ground_state": {"method": "r²SCAN", "program": "dft", "energy_above_hull_meV_per_atom": 0, "magnetic_order": "none"}, "notes_on_the_results": {"notes": ["The same calculation in plain r²SCAN gives a mean of 935.43 eV. Part of that difference is the core's own, and alike in all of the element's crystals."]}, "run_times": {"this_property": ["HSE06 single point (16 atoms, 16 k-points): 24 s on 16 vCPUs (AMD EPYC).", "r²SCAN DFPT permittivity and Born charges with their ground state (16 atoms, 72 k-points, further k-points of its own for the field's response): 43 s on 16 vCPUs (AMD EPYC).", "pydefect, image-charge correction: 1 s on 4 vCPUs (AMD EPYC).", "HSE06 ΔSCF core-level binding energy from a ground state and a spin-polarised core-hole run, 2 runs (32 atoms, 2×2×2 k-mesh): 17 to 18 min each on 16 vCPUs (AMD EPYC).", "r²SCAN single point (16 atoms, 16 k-points): 14 s on 4 vCPUs (AMD EPYC).", "r²SCAN ΔSCF core-level binding energy from a ground state and a spin-polarised core-hole run, 2 runs (32 atoms, 2×2×2 k-mesh): 37 to 45 s each on 16 vCPUs (AMD EPYC).", "Together these used 10 vCPU-hours."]}}